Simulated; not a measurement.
{"formula": "La4Pb3", "space_group": "I-43d", "property": "electric field gradients and quadrupole couplings", "method": {"name": "r²SCAN", "program": "dft", "known_error": "In our tests on 74 crystals, 83 quadrupole couplings of various elements lay typically 10% from the measured ones, and within 25% four times in five, though small ones can be far off."}, "notes": ["The gradients are for atoms at rest. Vzz is the tensor's principal value of largest size. A coupling is the size of eQVzz/h, for the isotope's tabulated quadrupole moment Q (Stone, IAEA, INDC(NDS)-0833, 2021).", "Spin–orbit coupling is left out, which can move the gradients at and beside Pb. In our tests it moved some heavy elements' by next to nothing, and Bi's in Bi₂Se₃ by over half.", "We haven't compared a gradient at Pb with measurement, so the known error doesn't cover it."], "caution": "Some of these results are doubtful; see the notes after them.", "structure": {"cell": {"a": 9.932}, "sites": [["La", "16c", 0.068, 0.068, 0.068], ["Pb", "12a", 0.375, 0, 0.25]], "relaxed_in": "r²SCAN", "starting_structure": "a measured one from the Crystallography Open Database"}, "values": {"sites": {"La": {"Vzz_1e21_V_per_m2": -4.26, "asymmetry": 0.0, "Vzz_axis": "along ⟨111⟩", "isotope": "139La", "quadrupole_coupling_size_MHz": 21.2, "highest_NQR_line_MHz": 4.54}, "Pb": {"Vzz_1e21_V_per_m2": 13.7, "asymmetry": 0.0}}}, "ground_state": {"method": "r²SCAN", "program": "dft", "energy_above_hull_meV_per_atom": 0, "magnetic_order": "none"}, "notes_on_the_results": {"notes": ["Among the atoms of La, Vzz lies along 4 different directions.", "At Pb, a coarser mesh of k-points may change the gradient by up to a quarter, or by 0.04 × 10²¹ V/m² where it is small.", "The remaining notes are on the crystal's structure and ground state.", "Spin–orbit coupling takes the ground state's density of states at the Fermi level from 0.05 to 0.00 per eV per atom."]}, "run_times": {"this_property": ["r²SCAN single point with electric field gradients (14 atoms, 8×8×8 k-mesh): 16 s on 16 vCPUs (AMD EPYC).", "r²SCAN single point with electric field gradients (14 atoms, 6×6×6 k-mesh): 28 s on 4 vCPUs (AMD EPYC).", "Together these used 6.1 vCPU-minutes."]}}